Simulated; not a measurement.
{"formula": "DyIrIn", "space_group": "P-62m", "property": "orbital make-up of the electronic states", "method": {"name": "r²SCAN, with Löwdin's projections of the states", "program": "our DFT code", "known_error": "In our tests on 61 crystals, our DFT code and VASP agreed within 0.05 eV on a centre and 1 point on a share nine times in ten, but another choice of orbitals often changes a share by 10 to 60% of itself, and typically moves a centre by 0.1 eV, or by 0.3 for an early metal's d and 0.7 for a metal's p."}, "notes": ["Our DFT code projects the states on free atoms' orbitals, made orthogonal by Löwdin's method, and our own script averages over energy, so counts and shares are approximate.", "A shell's centre is the mean energy of the middle 80% of its filled states, over all its element's atoms, and its marks are the means around their 10% and 90% points. Its count includes its share of the bonds, so a formally empty shell has one too.", "Energies are from the Fermi level, and states are counted down to −12 eV, or −17 for Dy 5d, In 5s and In 5p. A shell may have gaps between its marks, so its centre is a mean and needn't be a level. Weight in a distant band can pull a mark far out, and the centre too.", "Densities of states are of both spins, and are converged to about 5%, except beside narrow peaks and in dips. Those at the Fermi level are averaged over about 0.1 eV, so beside a steep edge they take in its tail.", "The rest of the states lies in shells that aren't named, such as most elements' outer s, or in no orbital, as between the atoms. Most metals' empty p shells aren't projected on, so their neighbours' counts and shares take in part of that weight.", "The d shell of Dy is wide enough to take in part of the neighbours' states, so its weight in the filled states and at the Fermi level can be too high.", "These states are calculated without spin–orbit coupling, which would split In 5p and Ir 5d.", "The remaining notes are on the crystal's structure and ground state.", "Dy is calculated as trivalent, with its 4f electrons held in the core, so their moment and levels are left out. Its PAW file is pslibrary's, regenerated with an added f projector that was set by agreement with VASP.", "The ground state's values with spin–orbit coupling are our DFT code's without it, plus the changes that VASP finds in r²SCAN, since our DFT code can't add it with our PAW files that hold 4f electrons in the core."], "values": {"filled_shells": {"Dy 5d": {"electrons_per_atom": 2.1, "centre_eV": -2.67, "lower_mark_eV": -5.7, "upper_mark_eV": -0.4}, "Ir 5d": {"electrons_per_atom": 8.2, "centre_eV": -2.37, "lower_mark_eV": -3.7, "upper_mark_eV": -1.2}, "In 5s": {"electrons_per_atom": 1.1, "centre_eV": -6.15, "lower_mark_eV": -8.2, "upper_mark_eV": -2.0}, "In 5p": {"electrons_per_atom": 2.1, "centre_eV": -3.03, "lower_mark_eV": -6.0, "upper_mark_eV": -0.4}}, "states_at_the_fermi_level_per_eV_per_atom": 0.6, "mean_states_per_eV_per_atom_in_ranges_from_the_fermi_level": {"−1.5 to 0 eV": 0.56, "−0.3 to 0 eV": 0.6, "0 to 0.3 eV": 0.62, "0 to 1.5 eV": 0.5}, "shares_at_the_fermi_level_percent": {"Dy 5d": 35, "In 5p": 29, "Ir 5d": 25, "In 5s": 2, "the rest": 9}, "states_at_the_fermi_level_per_eV_per_atom_of_its_element": {"Dy 5d": 0.62, "Ir 5d": 0.45, "In 5s": 0.044, "In 5p": 0.53}}, "structure": {"cell": {"a": 7.446, "c": 3.95}, "sites": [["Dy", "3f", 0.4064, 0, 0], ["Ir", "1a", 0, 0, 0], ["Ir", "2d", "1/3", "2/3", 0.5], ["In", "3g", 0.7441, 0, 0.5]], "relaxed_in": "r²SCAN", "starting_structure": "a calculated one from the Materials Project"}, "ground_state": {"method": "r²SCAN", "program": "our DFT code", "energy_above_hull_meV_per_atom": 0, "magnetic_order_without_4f_moments": "none"}, "notes_on_the_results": {"notes": ["Within 1.5 eV of the Fermi level the density of states, per eV and atom and averaged over about 0.1 eV, is highest (1.07) at −1.40 eV. Within 1.5 eV of the Fermi level it is lowest (0.20) at the upper end of that range."]}, "run_times": {"this_property": ["Our DFT code, r²SCAN single point with density of states (9 atoms, 324 k-points, 1,700-point k-mesh for the density of states): 25 s on 16 vCPUs (AMD EPYC)."]}}